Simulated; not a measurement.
{"film": "amorphous As₂Se₃", "guest": "Sc", "charge": "+1", "method": "Plane-wave PAW DFT in our DFT code, at Γ, in fixed periodic cells with one added atom of the guest. Many starts were proposed by a learned potential, and r²SCAN found every structure here, with a cutoff of 330 eV, coarse grids and a held total spin. Energies are single points at those structures, with a free spin and the program's search for lower electronic states, in r²SCAN, r²SCAN+rVV10 and PBEsol at 570 eV, and in HSE06 and DD-PBE0 at 510 eV. (The cutoffs are smooth, and the program's warnings quote their upper ends, 10% higher.) Another method may prefer another site, spin or path than r²SCAN's. DD-PBE0 is PBE0 with 1/ε∞ of exact exchange, here 0.13. A full shell with a wide gap was tested for a magnetic state only in r²SCAN. There is no spin–orbit coupling, and no thermal or zero-point term. A cell's highest filled and lowest empty Kohn–Sham levels are given where they lie at the guest, shifted for its images, which can put them outside the gap.", "cells": "The film is modelled by 6 periodic cells, with no surface, which were chosen from 10 for a low energy and a wide gap. First a learned NEP potential quenched them from the melt at a median rate of about 0.5 K/ps under 0.3 GPa, and the learned PET-MAD-S 1.6 annealed those. r²SCAN, in an earlier build of our DFT code, then aged each by keeping whichever of over 100 local disturbances lowered it, and r²SCAN+rVV10 relaxed it to zero stress. This record uses 2 of them.", "check_against_measurements": "r²SCAN's barriers of Ag⁺ and Au⁺ are 33% and 23% under tracers' 0.89 and 1.15 eV in bulk glass (Süptitz and Willert, phys. stat. sol. (a), 1975). In the method's main check, which it missed, singly charged ions' barriers in SiO₂ and As₂Se₃ were about a quarter too low.", "known_errors": "Cells' barriers scatter by a median 21% of their mean. A missed chain leaves a barrier too high, and a missed site too low. Searched twice as hard from another seed, 11 barriers under 2.8 eV moved by a mean of 7% (37% at worst). Higher ones are usually too high: 11 moved by a mean of 12% (39% at worst), mostly downwards. The RPA, at r²SCAN's structures, differed from 113 full shells' barriers by a mean of 4%, and VASP's r²SCAN from 14 barriers by 1%. In cells four times as large, 9 barriers at charge +1 moved by a mean of 1.4%, and 3 other saddles weren't found again. Real films have rarer and deeper traps, and other defects, than a few small cells do.", "film_alone": {"atoms_in_a_cell": {"As": 42, "Se": 63}, "density_g_per_cm3": 4.47, "r²SCAN_permittivity_at_Γ_as_a_median_of_three_cells": {"static": 10.57, "optical": 7.47}, "gap_at_Γ_eV": {"r²SCAN": 1.52, "r²SCAN+rVV10": 1.5, "PBEsol": 1.23, "HSE06": 2.0, "DD-PBE0": 2.0}, "flaws_summed_over_these_cells": {"As with 4 bonds": 1, "Se with 3 bonds": 2, "Se with 1 bonds": 1}}, "definitions": "A cell's barrier is the highest top on the lowest chain of hops found that takes the guest from its lowest site to a site at least 10 Å away, and counts from the lowest site. The search, in r²SCAN, pulled the guest from the low sites in many directions, ran elastic bands between some of them, converged the saddles that mattered, and relaxed to both sides of each. The other methods were run only at the first site and r²SCAN's one or two highest tops, so they can miss their own highest. It's that atom's own barrier, with no field and no other defect. The charge is the whole cell's, and the barrier has no correction for its images. The film's strain energy is that of its atoms as they stand, with the guest taken away, over the untouched film. Its lasting change compares the last site with the first, each emptied and relaxed. Two of the film's atoms count as bonded up to 0.33 Å over their covalent radii's sum, unless both are Si, Ge, B or P and they share two or more N, O or C neighbours. A bond is listed as broken or made only if their distance also changes by over 0.5 Å, and a metal's contacts with metals, Si or Ge aren't listed.", "this_charge's_mean_energy_over_the_stablest_at_mid-gap_eV": {"r²SCAN": 0.0, "HSE06": 0.0}, "methods_spread_percent_of_r²SCAN's": 15, "methods_agree_on_the_cells'_order": true, "by_cell": {"cell 1": {"search": "8 paths that a learned potential proposed, 222 pulls (87 of them drawing together atoms of the film that had lost a bond) and 4 bands met 219 sites and 28 converged saddles, in 16,502 force calls, of which the last 4,107 gained little or nothing.", "r²SCAN": {"lowest_site": {"film's_bonds_changed": {"broken": {"As–Se": 2, "Se–Se": 1}, "made": {"As–Se": 2}}, "neighbours_Å": "Se 2.60, Se 2.60, Se 2.63, Se 2.91, Se 2.91, Se 2.93", "guest's_Bader_charge_e": 1.76, "cell's_moment_μB": 0, "film's_strain_energy_eV": 2.33, "atoms_within_3.6_Å_of_the_guest_xyz": "Se -0.16 2.38 1.03; Se 2.57 0.33 -0.32; Se -0.86 1.14 -2.21; Se -2.50 -0.03 1.49; Se 0.39 -2.03 -2.05; Se 0.18 -2.54 1.44"}, "highest_top": {"distance_from_the_lowest_site_Å": 3.9, "film's_bonds_changed_since_then": {"broken": {"As–Se": 2}, "made": {"As–Se": 1, "Se–Se": 1}}, "neighbours_Å": "Se 2.61, Se 2.67, Se 2.67, Se 2.75, As 2.77", "guest's_Bader_charge_e": 1.72, "cell's_moment_μB": 0, "film's_strain_energy_eV": 2.69, "atoms_within_3.6_Å_of_the_guest_xyz": "Se -2.49 0.54 -0.58; Se 1.70 1.63 1.26; Se 1.19 -2.18 0.98; Se -0.08 -1.35 -2.40; As -0.44 1.33 2.39; As 2.32 -1.45 -2.34"}, "hops": [{"top_eV": 1.91, "top_is": "the highest point of a pull or a band, as no saddle converged", "neighbours_at_the_top_Å": "Se 2.53, Se 2.66, Se 2.69, Se 2.78, Se 2.79", "next_site_eV": 1.07, "neighbours_there_Å": "Se 2.62, Se 2.64, Se 2.66, Se 2.70, Se 2.82, As 2.97, As 3.12", "guest_moves_Å": 2.5, "film's_largest_move_Å": 2.1}, {"top_eV": 2.12, "neighbours_at_the_top_Å": "Se 2.61, Se 2.67, Se 2.67, Se 2.75, As 2.77", "next_site_eV": 1.03, "neighbours_there_Å": "Se 2.57, Se 2.71, Se 2.76, Se 2.79, As 2.86, Se 2.90", "guest_moves_Å": 3.4, "film's_largest_move_Å": 1.8, "lesser_sites_passed": 1}, {"top_eV": 1.59, "top_is": "the highest point of a pull or a band, as no saddle converged", "neighbours_at_the_top_Å": "Se 2.58, Se 2.73, Se 2.74, Se 2.77, As 2.85, Se 2.87", "next_site_eV": 0.84, "neighbours_there_Å": "Se 2.58, Se 2.72, Se 2.73, Se 2.79, Se 2.81, As 2.86", "guest_moves_Å": 0.2, "film's_largest_move_Å": 1.1}, {"top_eV": 1.23, "neighbours_at_the_top_Å": "Se 2.55, Se 2.65, Se 2.71, Se 2.81, Se 2.83, Se 2.85", "next_site_eV": 0.67, "neighbours_there_Å": "Se 2.64, Se 2.65, Se 2.66, Se 2.79, Se 2.85, Se 2.87", "guest_moves_Å": 1.1, "film's_largest_move_Å": 1.9, "lesser_sites_passed": 2}, {"top_eV": 1.66, "neighbours_at_the_top_Å": "Se 2.61, Se 2.64, Se 2.65, Se 2.70, As 2.82, As 3.01", "next_site_eV": 0.38, "neighbours_there_Å": "Se 2.62, Se 2.64, Se 2.69, Se 2.70, Se 2.83, Se 2.95", "guest_moves_Å": 4.1, "film's_largest_move_Å": 1.4, "lesser_sites_passed": 1}], "film's_bonds_changed_at_the_end": {"broken": {"As–As": 1, "As–Se": 4, "Se–Se": 1}, "made": {"As–Se": 5, "As–As": 1, "Se–Se": 1}}, "lasting_change_in_the_film_eV": 0.12}}, "cell 2": {"search": "7 paths that a learned potential proposed, 344 pulls (130 of them drawing together atoms of the film that had lost a bond) and 17 bands met 290 sites and 63 converged saddles, in 25,562 force calls, of which the last 5,176 gained little or nothing.", "r²SCAN": {"lowest_site": {"film's_bonds_changed": {"broken": {"As–Se": 19, "Se–Se": 1}, "made": {"As–Se": 18}}, "neighbours_Å": "Se 2.61, Se 2.63, Se 2.69, Se 2.85, Se 2.86, Se 3.03", "guest's_Bader_charge_e": 1.77, "cell's_moment_μB": 0, "film's_strain_energy_eV": 1.18, "atoms_within_3.6_Å_of_the_guest_xyz": "Se 2.10 1.44 -0.58; Se -1.88 1.83 0.29; Se 0.57 -2.38 1.11; Se 0.32 0.60 2.77; Se -0.69 -0.14 -2.77; Se -2.55 -1.52 -0.60; As -0.95 -1.56 2.72"}, "highest_top": {"distance_from_the_lowest_site_Å": 4.3, "film's_bonds_changed_since_then": {"broken": {"As–Se": 15}, "made": {"As–Se": 15}}, "neighbours_Å": "As 2.64, Se 2.64, Se 2.66, Se 2.75, Se 2.92, Se 3.11, As 3.39", "guest's_Bader_charge_e": 1.74, "cell's_moment_μB": 0, "film's_strain_energy_eV": 2.59, "atoms_within_3.6_Å_of_the_guest_xyz": "As 0.75 2.52 0.18; Se 0.85 0.09 2.50; Se 1.41 -1.06 -2.00; Se -1.85 -1.80 0.94; Se 2.61 1.28 -0.34; Se -2.58 1.58 0.71; As -0.65 1.06 -3.15"}, "hops": [{"top_eV": 1.87, "top_is": "the highest point of a pull or a band, as no saddle converged", "neighbours_at_the_top_Å": "Se 2.60, Se 2.63, Se 2.69, Se 2.74, Se 2.93, Se 3.00, As 3.10", "next_site_eV": 0.79, "neighbours_there_Å": "Se 2.60, Se 2.65, Se 2.72, Se 2.80, Se 2.81, Se 2.83", "guest_moves_Å": 2.9, "film's_largest_move_Å": 2.8, "lesser_sites_passed": 9}, {"top_eV": 2.06, "neighbours_at_the_top_Å": "Se 2.57, Se 2.60, Se 2.65, Se 2.72, Se 2.84, As 3.02, As 3.08", "next_site_eV": 0.72, "neighbours_there_Å": "Se 2.64, Se 2.66, Se 2.67, Se 2.78, Se 2.81, Se 2.81", "guest_moves_Å": 4.6, "film's_largest_move_Å": 2.1, "lesser_sites_passed": 3}, {"top_eV": 2.06, "neighbours_at_the_top_Å": "Se 2.52, Se 2.75, Se 2.76, Se 2.81, Se 2.90, Se 2.93, As 3.27", "next_site_eV": 1.08, "neighbours_there_Å": "Se 2.58, Se 2.65, Se 2.70, Se 2.73, Se 2.81, Se 2.93, As 3.31", "guest_moves_Å": 2.7, "film's_largest_move_Å": 2.1, "lesser_sites_passed": 11}, {"top_eV": 2.1, "neighbours_at_the_top_Å": "Se 2.60, Se 2.62, Se 2.69, Se 2.71, Se 2.82, As 3.09", "next_site_eV": 1.1, "neighbours_there_Å": "Se 2.69, Se 2.73, Se 2.73, Se 2.73, Se 2.83, Se 2.88, As 3.00", "guest_moves_Å": 3.0, "film's_largest_move_Å": 2.4, "lesser_sites_passed": 3}, {"neighbours_at_the_top_Å": "As 2.64, Se 2.64, Se 2.66, Se 2.75, Se 2.92, Se 3.11, As 3.39", "next_site_eV": 0.92, "neighbours_there_Å": "Se 2.70, Se 2.71, Se 2.75, Se 2.77, Se 2.85, Se 2.89", "guest_moves_Å": 7.8, "film's_largest_move_Å": 3.4, "lesser_sites_passed": 15}, {"top_eV": 2.03, "neighbours_at_the_top_Å": "Se 2.61, As 2.72, Se 2.77, Se 2.82, Se 2.83, Se 3.04, Se 3.05", "next_site_eV": 1.94, "neighbours_there_Å": "Se 2.60, Se 2.69, Se 2.73, As 2.77, Se 2.86, Se 3.02, Se 3.18", "guest_moves_Å": 2.7, "film's_largest_move_Å": 1.5, "lesser_sites_passed": 7}], "film's_bonds_changed_at_the_end": {"broken": {"As–Se": 23}, "made": {"As–Se": 23, "Se–Se": 1}}, "lasting_change_in_the_film_eV": 0.5}}}, "doubts": ["Some of these results are doubtful; see the notes after them."], "notes_on_the_results": {"doubts": ["At the lowest site in cell 1, the guest binds to or undoes a flaw of the cell's own (As with 4 bonds), which may hold some of the charge, and may be rarer in a real film.", "At the lowest site in cell 2, the guest binds to or undoes a flaw of the cell's own (Se with 1 bonds, Se with 3 bonds), which may hold some of the charge, and may be rarer in a real film.", "In cell 2 the guest leaves the film damaged, so a lower way probably exists, which may be a collective one."]}, "run_times": ["further relaxations at one charge, in r²SCAN at the searches' cutoff, in our DFT code, 2 runs (106 atoms): 129 to 131 s each on one H100.", "a stretch of the search for hops, in r²SCAN at the searches' cutoff, in our DFT code, 5 runs (106 atoms): 318 to 1,424 s each on one H100.", "searches for saddles and their ends with a learned potential, and not DFT, 4 runs (106 atoms): 225 to 369 s each on one shared H100.", "saddles from proposed paths, in r²SCAN at the searches' cutoff, in our DFT code, 2 runs (106 atoms): 232 to 261 s each on one H100.", "single points in r²SCAN, with the search for lower states, in our DFT code, 8 runs (105 to 106 atoms): 693 to 2,762 s each on 8 vCPUs (AMD EPYC 9755).", "single points in r²SCAN, then r²SCAN+rVV10, then PBEsol, with the search for lower states, in our DFT code, 4 runs (106 atoms): 703 to 968 s each on 8 vCPUs (AMD EPYC 9755).", "single points in HSE06, then DD-PBE0, with the search for lower states, in our DFT code, 4 runs (106 atoms): 53 to 62 s each on one H100.", "relaxations of the film with the guest taken out, in r²SCAN at the searches' cutoff, in our DFT code, 2 runs (105 atoms): 670 to 928 s each on 4 vCPUs (AMD EPYC 9755).", "bands that could complete a lower chain, in r²SCAN at the searches' cutoff, in our DFT code (106 atoms): 48 s on one H100."]}